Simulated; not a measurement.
{"formula": "SrNiCuIn", "space_group": "R3m", "property": "Bader charges", "method": {"name": "r²SCAN, with Bader's analysis of the density", "program": "our DFT code", "known_error": "In our tests on over 100 crystals, our DFT code's and VASP's mean charges of an element differed by 0.01 e in the median, and by about 0.3 e at most, in perchlorates, where our DFT code's match a calculation with all the electrons."}, "notes": ["A Bader charge is not an oxidation state: in a salt it's usually smaller, and in an alloy it also counts how the atoms share the space.", "Our own script averages the atoms' charges, and gives any maximum of the density on a bond between two like atoms of a non-metal or metalloid to those atoms.", "Electrons between the atoms, as in an electride, count as an atom's unless the density has a maximum there."], "structure": {"cell": {"a": 4.432, "c": 15.805}, "sites": [["Sr", "3a", 0, 0, 0], ["Ni", "3a", 0, 0, 0.1847], ["Cu", "3a", 0, 0, 0.8114], ["In", "3a", 0, 0, 0.5065]], "relaxed_in": "r²SCAN", "starting_structure": "a calculated one from the Alexandria database"}, "values": {"mean_charges_e": {"Sr": 1.36, "Ni": -0.65, "Cu": -0.5, "In": -0.2}, "mean_basin_volumes_Å3": {"Sr": 21.7, "Ni": 20.7, "Cu": 20.4, "In": 26.9}}, "ground_state": {"method": "r²SCAN", "program": "our DFT code", "energy_above_hull_meV_per_atom": 81, "magnetic_order": "none"}, "run_times": {"this_property": ["Our DFT code, r²SCAN single point with Bader charges (4 atoms, 2,560 k-points): 32 s on 4 vCPUs (AMD EPYC)."]}}